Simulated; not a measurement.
{"formula": "ZrTa3V8", "space_group": "P3m1", "property": "orbital make-up of the electronic states", "method": {"name": "r²SCAN, with Löwdin's projections of the states", "program": "our DFT code", "known_error": "In our tests on 61 crystals, our DFT code and VASP agreed within 0.05 eV on a centre and 1 point on a share nine times in ten, but another choice of orbitals often changes a share by 10 to 60% of itself, and typically moves a centre by 0.1 eV, or by 0.3 for an early metal's d and 0.7 for a metal's p."}, "notes": ["Our DFT code projects the states on free atoms' orbitals, made orthogonal by Löwdin's method, and our own script averages over energy, so counts and shares are approximate.", "A shell's centre is the mean energy of the middle 80% of its filled states, over all its element's atoms, and its marks are the means around their 10% and 90% points. Its count includes its share of the bonds, so a formally empty shell has one too.", "Energies are from the Fermi level, and states are counted down to −17 eV. A shell may have gaps between its marks, so its centre is a mean and needn't be a level. Weight in a distant band can pull a mark far out, and the centre too.", "Densities of states are of both spins, and are converged to about 5%, except beside narrow peaks and in dips. Those at the Fermi level are averaged over about 0.1 eV, so beside a steep edge they take in its tail.", "The rest of the states lies in shells that aren't named, such as most elements' outer s, or in no orbital, as between the atoms. Most metals' empty p shells aren't projected on, so their neighbours' counts and shares take in part of that weight.", "These states are calculated without spin–orbit coupling, which would split Ta 5d."], "structure": {"cell": {"a": 5.092, "c": 8.16}, "sites": [["Zr", "1a", 0, 0, 0], ["Ta", "1a", 0, 0, 0.3805], ["Ta", "1b", "1/3", "2/3", 0.5005], ["Ta", "1b", "1/3", "2/3", 0.8697], ["V", "1c", "2/3", "1/3", 0.4383], ["V", "1c", "2/3", "1/3", 0.9367], ["V", "3d", 0.4965, 0.5035, 0.1926], ["V", "3d", 0.836, 0.164, 0.6825]], "relaxed_in": "r²SCAN", "starting_structure": "a calculated one from the Alexandria database"}, "values": {"filled_shells": {"Zr 4d": {"electrons_per_atom": 3.2, "centre_eV": -1.3, "lower_mark_eV": -3.2, "upper_mark_eV": -0.3}, "Ta 5d": {"electrons_per_atom": 4.0, "centre_eV": -1.46, "lower_mark_eV": -3.2, "upper_mark_eV": -0.4}, "V 3d": {"electrons_per_atom": 4.0, "centre_eV": -1.2, "lower_mark_eV": -2.9, "upper_mark_eV": -0.3}}, "states_at_the_fermi_level_per_eV_per_atom": 1.16, "mean_states_per_eV_per_atom_in_ranges_from_the_fermi_level": {"−1.5 to 0 eV": 1.91, "−0.3 to 0 eV": 1.48, "0 to 0.3 eV": 0.77, "0 to 1.5 eV": 0.72}, "shares_at_the_fermi_level_percent": {"V 3d": 61, "Ta 5d": 15, "Zr 4d": 5, "the rest": 19}, "states_at_the_fermi_level_per_eV_per_atom_of_its_element": {"Zr 4d": 0.71, "Ta 5d": 0.68, "V 3d": 1.07}}, "ground_state": {"method": "r²SCAN", "program": "our DFT code", "energy_above_hull_meV_per_atom": 33, "magnetic_order": "none"}, "notes_on_the_results": {"notes": ["Within 1.5 eV of the Fermi level the density of states, per eV and atom and averaged over about 0.1 eV, is highest (2.53) at −0.60 eV. It stays above half of that from −1.58 to −0.03 eV, which reaches beyond those 1.5 eV. Within 1.5 eV of the Fermi level it is lowest (0.46) at +0.50 eV."]}, "run_times": {"this_property": ["Our DFT code, r²SCAN single point with density of states (12 atoms, 320 k-points, 1,800-point k-mesh for the density of states): 50 s on 16 vCPUs (AMD EPYC)."]}}